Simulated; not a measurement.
{"material": "amorphous Sb₁₃Se₄₈Te₃₉", "nominal_atomic_percent": {"Sb": 13.0, "Se": 48.0, "Te": 39.0}, "how_its_cells_were_made": "A learned potential (a NEP) cooled 6 melts of about 100 atoms (starting temperature 1200 K) at 0.7 K/ps, under 0.3 GPa, and another, PET-MAD, annealed them. VASP, in r²SCAN+rVV10 without spin, then relaxed each glass's atoms and volume at 0 K. The melts were cooled under a load, which was chosen to bring six trial glasses near their measured densities. So fast a quench leaves more disorder than a real glass has, and the composition may really crystallise or unmix.", "cell": "Number 3 of 6. One cell's values scatter about the glass's.", "atoms_in_the_cell": {"Sb": 12, "Se": 47, "Te": 38}, "structure": {"method": "A learned potential's quench, last relaxed in r²SCAN+rVV10 by our DFT code.", "cubic_cell_side_angstrom": 14.696, "positions_angstrom": {"Sb": [[8.22, 6.05, 4.89], [6.13, 13.36, 5.8], [4.06, 6.01, 5.9], [10.91, 5.84, 9.25], [10.71, 8.68, 3.77], [4.84, 5.47, 9.74], [6.04, 3.67, 13.1], [5.32, 10.49, 12.17], [2.81, 2.19, 10.37], [12.34, 4.47, 3.43], [13.33, 11.85, 4.56], [2.41, 9.5, 9.68]], "Se": [[14.0, 6.14, 8.05], [5.91, 0.9, 7.23], [13.21, 0.37, 3.73], [0.56, 7.66, 10.91], [3.34, 13.52, 13.15], [8.13, 7.58, 2.81], [3.45, 9.89, 4.94], [10.65, 6.82, 5.58], [6.19, 11.33, 14.52], [8.61, 11.36, 3.09], [2.37, 4.69, 10.05], [5.63, 2.72, 10.77], [7.62, 10.36, 8.69], [13.07, 9.31, 5.07], [4.24, 5.55, 13.12], [1.94, 1.8, 2.88], [9.13, 10.41, 5.3], [3.18, 9.48, 13.4], [7.62, 6.9, 8.55], [8.04, 14.68, 4.38], [5.19, 4.25, 7.4], [10.14, 14.35, 10.74], [11.88, 6.62, 1.97], [1.84, 2.21, 12.77], [0.73, 9.77, 7.66], [11.76, 13.06, 13.59], [5.29, 4.95, 3.77], [4.17, 14.0, 4.23], [6.29, 11.37, 3.32], [12.9, 4.89, 11.11], [1.86, 4.44, 5.86], [3.75, 7.63, 8.45], [9.78, 3.66, 3.35], [9.8, 9.47, 8.14], [13.26, 3.41, 1.22], [12.02, 10.31, 11.34], [4.79, 1.86, 14.53], [11.75, 11.96, 2.46], [6.5, 8.13, 12.0], [6.79, 7.77, 6.41], [8.66, 4.82, 8.08], [12.41, 4.29, 7.75], [0.9, 12.07, 2.88], [5.83, 7.06, 13.99], [2.08, 13.32, 6.52], [0.3, 2.34, 9.18], [4.51, 10.73, 8.24]], "Te": [[4.36, 1.9, 4.0], [0.15, 6.33, 5.67], [10.89, 0.59, 0.0], [12.41, 0.18, 6.88], [8.7, 11.81, 14.26], [8.17, 11.49, 11.0], [8.19, 0.27, 8.87], [12.14, 2.6, 13.08], [0.29, 2.09, 4.81], [13.58, 12.3, 0.66], [9.94, 8.85, 11.73], [5.64, 8.87, 3.75], [0.99, 6.92, 0.22], [6.34, 13.67, 10.63], [11.17, 1.97, 10.46], [6.86, 0.9, 0.97], [0.21, 12.25, 7.88], [13.77, 0.77, 1.24], [10.35, 1.92, 7.2], [3.99, 13.22, 8.37], [0.31, 11.73, 11.13], [9.02, 4.81, 11.3], [14.24, 9.32, 12.43], [9.71, 9.21, 14.47], [3.74, 6.27, 2.15], [7.21, 2.19, 5.32], [2.01, 9.76, 2.84], [8.3, 0.38, 13.25], [2.78, 11.65, 0.0], [1.62, 4.52, 1.53], [14.25, 7.99, 2.37], [11.4, 11.43, 8.34], [8.85, 3.3, 0.98], [12.59, 6.08, 13.32], [0.95, 14.46, 12.48], [9.77, 5.72, 13.83], [10.65, 12.68, 5.92], [13.7, 0.45, 10.08]]}}, "density": {"method": "The volume that VASP's r²SCAN+rVV10 gave after the learned potential's quench.", "known_error": "It was about 4% under the measured density in 32 chalcogenide glasses and films.", "g_per_cm3": 5.24}, "thermal_conductivity": {"method": "Calculated by the harmonic theory of Allen and Feldman, in r²SCAN+rVV10 without spin, by our plane-wave PAW DFT code. That relaxed the cell's atoms again at its volume, to 0.003 eV/Å, and found its force constants by perturbation theory, at 300 eV and Γ. They were interpolated to 4×4×4 wavevectors. The long-ranged forces of the Born charges are left out in this cell, where the filled and empty levels at that k-point, which may be a defect's, lie within 0.5 eV, and the levels there are smeared by 0.05 eV. A mode's diffusivity sums its couplings to the others by the heat flux, and we gave that sum's delta function a Gaussian's standard deviation of 0.31 meV, which is four spacings of the lower half of the modes. The modes have Bose–Einstein statistics, and the structure is frozen at every temperature. Anharmonicity, the long free paths of sound waves, any electrons' heat and a film's interfaces are left out.", "known_error": "It usually reads low, and it failed its check on changes. For about 35 chalcogenide glasses and films at room temperature, it gave a median of about 0.75 of the measured value, and 0.6 to 1.15 for eight in ten. Most bulk selenides read about 0.7, as did Ge₂Sb₂Te₅, the best-measured film, while one laboratory's films and two Te-rich glasses mostly read high. It followed the changes among bulk Ge–Ga–Se glasses, but among like tellurides it did worse than assuming none. Other temperatures are unchecked, and many such glasses soften or crystallise below 600 K.", "cautions": ["Some of these results are doubtful; see the notes after them."], "at_300_k_w_per_m_k": 0.153, "along_x_y_and_z_at_300_k_w_per_m_k": [0.18, 0.151, 0.128], "by_temperature_w_per_m_k": {"100 K": 0.143, "150 K": 0.149, "200 K": 0.151, "250 K": 0.152, "300 K": 0.153, "400 K": 0.153, "500 K": 0.154, "600 K": 0.154}, "notes_on_the_results": {"cautions": ["In this cell, some interpolated modes away from Γ are imaginary, and are left out."]}}, "run_times": ["r²SCAN+rVV10 relaxation, perturbation theory and Allen–Feldman sums in our DFT code (97 atoms): 1,014 s on 16 vCPUs (AMD EPYC)."]}